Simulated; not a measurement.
{"series": "Core levels after adsorption of Si2Cl6 on metals with adsorbed O", "what_changes": "the metal, with its usual cover of O", "about": "These values are gathered from the members' own records, and the series may have further members that aren't given here. A pair of members is compared in the methods that have both. The methods disagree on it if two put it in opposite orders, each by more than any stated margin, and it's otherwise too close to tell if one is within that margin. Signs are counted likewise. A percentage is null where the mean size is within the margin. Agreement between methods doesn't show that they're right.", "quantities": [{"quantity": "Si 2p3/2 binding energy from the Fermi level, in eV", "methods_and_checks": ["Plane-wave PAW DFT in VASP 6.6.1, as the difference of total energies with and without a core hole, corrected on a surface for the hole's periodic images. Each functional takes the same structure, which r²SCAN+rVV10 in our DFT code relaxed, mostly from a learned potential's proposal. Each element's binding energies are tied to one measured line, so the functionals' agreement on their size shows little, and it's their changes between members that test them. The runs have a frozen core, and on our test molecules r²SCAN's 2p shifts of Al, Si, P and S were on average 6 to 7% larger than all-electron PySCF's, by up to 0.6 eV, and some metals' were off by as large a share or more. A small shift whose initial- and final-state parts nearly cancel can be off by a larger one. A member with unlike atoms of an element gives the sort that its note names. Unless the quantity names an element, that atom can be of another element from one member to the next, as the one that binds comes first. Outside metals each face has its own zero, its vacuum level, so a change of binding energy between faces includes that of their potentials, and spectra wouldn't show it as it stands. Members can differ in their site and coverage, and their own records have the known errors."], "members": [{"member": "Ru(0001), with a quarter layer of O in hcp hollows (2×2)", "note": "2p3/2 of Si in Si2Cl6, bonded to 3 Cl and Si, and to O and Ru of the surface; its sort is unchecked against measurements", "r²SCAN": 101.39, "RPBE": 101.33, "PBEsol": 101.33}, {"member": "Ir(111), with a quarter layer of O in fcc hollows (2×2)", "note": "2p3/2 of Si in Si2Cl6, bonded to 3 Cl and Si; its sort is unchecked against measurements", "r²SCAN": 102.56, "RPBE": 102.43, "PBEsol": 102.35}], "agreement": {"margin": 0.1, "all methods": {"on_each_member's_sign": {"agree": 2, "disagree": 0}, "on_each_pair's_order": {"agree": 1, "disagree": 0}}, "RPBE against r²SCAN": {"on_each_member's_sign": {"agree": 2, "disagree": 0}, "on_each_pair's_order": {"agree": 1, "disagree": 0}, "mean_difference": -0.095, "mean_absolute_difference_as_percent_of_the_mean_size": 0.1, "mean_absolute_difference_in_changes_between_members_as_percent_of_their_mean_size": 6.0}, "PBEsol against r²SCAN": {"on_each_member's_sign": {"agree": 2, "disagree": 0}, "on_each_pair's_order": {"agree": 1, "disagree": 0}, "mean_difference": -0.135, "mean_absolute_difference_as_percent_of_the_mean_size": 0.1, "mean_absolute_difference_in_changes_between_members_as_percent_of_their_mean_size": 12.8}}}, {"quantity": "shift from free Si2Cl6's Si bonded to 3 Cl and Si, in eV", "methods_and_checks": ["Plane-wave PAW DFT in VASP 6.6.1, as the difference of total energies with and without a core hole, corrected on a surface for the hole's periodic images. Each functional takes the same structure, which r²SCAN+rVV10 in our DFT code relaxed, mostly from a learned potential's proposal. Each element's binding energies are tied to one measured line, so the functionals' agreement on their size shows little, and it's their changes between members that test them. The runs have a frozen core, and on our test molecules r²SCAN's 2p shifts of Al, Si, P and S were on average 6 to 7% larger than all-electron PySCF's, by up to 0.6 eV, and some metals' were off by as large a share or more. A small shift whose initial- and final-state parts nearly cancel can be off by a larger one. A member with unlike atoms of an element gives the sort that its note names. Unless the quantity names an element, that atom can be of another element from one member to the next, as the one that binds comes first. Outside metals each face has its own zero, its vacuum level, so a change of binding energy between faces includes that of their potentials, and spectra wouldn't show it as it stands. Members can differ in their site and coverage, and their own records have the known errors."], "members": [{"member": "Ru(0001), with a quarter layer of O in hcp hollows (2×2)", "note": "2p3/2 of Si in Si2Cl6, bonded to 3 Cl and Si, and to O and Ru of the surface; counted from free Si2Cl6's Si bonded to 3 Cl and Si; its sort is unchecked against measurements", "r²SCAN": -2.58, "RPBE": -2.6, "PBEsol": -2.42}, {"member": "Ir(111), with a quarter layer of O in fcc hollows (2×2)", "note": "2p3/2 of Si in Si2Cl6, bonded to 3 Cl and Si; counted from free Si2Cl6's Si bonded to 3 Cl and Si; its sort is unchecked against measurements", "r²SCAN": -0.91, "RPBE": -1.05, "PBEsol": -0.96}], "agreement": {"margin": 0.1, "all methods": {"on_each_member's_sign": {"agree": 2, "disagree": 0}, "on_each_pair's_order": {"agree": 1, "disagree": 0}}, "RPBE against r²SCAN": {"on_each_member's_sign": {"agree": 2, "disagree": 0}, "on_each_pair's_order": {"agree": 1, "disagree": 0}, "mean_difference": -0.08, "mean_absolute_difference_as_percent_of_the_mean_size": 4.6, "mean_absolute_difference_in_changes_between_members_as_percent_of_their_mean_size": 7.2}, "PBEsol against r²SCAN": {"on_each_member's_sign": {"agree": 2, "disagree": 0}, "on_each_pair's_order": {"agree": 1, "disagree": 0}, "mean_difference": 0.055, "mean_absolute_difference_as_percent_of_the_mean_size": 6.0, "mean_absolute_difference_in_changes_between_members_as_percent_of_their_mean_size": 12.6}}}, {"quantity": "Cl 2p3/2 binding energy from the Fermi level, in eV", "methods_and_checks": ["Plane-wave PAW DFT in VASP 6.6.1, as the difference of total energies with and without a core hole, corrected on a surface for the hole's periodic images. Each functional takes the same structure, which r²SCAN+rVV10 in our DFT code relaxed, mostly from a learned potential's proposal. Each element's binding energies are tied to one measured line, so the functionals' agreement on their size shows little, and it's their changes between members that test them. The runs have a frozen core, and on our test molecules r²SCAN's 2p shifts of Al, Si, P and S were on average 6 to 7% larger than all-electron PySCF's, by up to 0.6 eV, and some metals' were off by as large a share or more. A small shift whose initial- and final-state parts nearly cancel can be off by a larger one. A member with unlike atoms of an element gives the sort that its note names. Unless the quantity names an element, that atom can be of another element from one member to the next, as the one that binds comes first. Outside metals each face has its own zero, its vacuum level, so a change of binding energy between faces includes that of their potentials, and spectra wouldn't show it as it stands. Members can differ in their site and coverage, and their own records have the known errors."], "members": [{"member": "Ru(0001), with a quarter layer of O in hcp hollows (2×2)", "note": "2p3/2 of Cl in Si2Cl6, bonded to Si, and to Ru of the surface; the mean of 2 at 198.26 and 1 at 199.04 in r²SCAN; its sort is unchecked against measurements", "r²SCAN": 198.52, "RPBE": 198.56, "PBEsol": 198.58}, {"member": "Ir(111), with a quarter layer of O in fcc hollows (2×2)", "note": "2p3/2 of Cl in Si2Cl6, bonded to Si, and to Ir of the surface; its sort is unchecked against measurements", "r²SCAN": 199.59, "RPBE": 199.58, "PBEsol": 199.53}], "agreement": {"margin": 0.1, "all methods": {"on_each_member's_sign": {"agree": 2, "disagree": 0}, "on_each_pair's_order": {"agree": 1, "disagree": 0}}, "RPBE against r²SCAN": {"on_each_member's_sign": {"agree": 2, "disagree": 0}, "on_each_pair's_order": {"agree": 1, "disagree": 0}, "mean_difference": 0.015, "mean_absolute_difference_as_percent_of_the_mean_size": 0.0, "mean_absolute_difference_in_changes_between_members_as_percent_of_their_mean_size": 4.7}, "PBEsol against r²SCAN": {"on_each_member's_sign": {"agree": 2, "disagree": 0}, "on_each_pair's_order": {"agree": 1, "disagree": 0}, "mean_difference": 0.0, "mean_absolute_difference_as_percent_of_the_mean_size": 0.0, "mean_absolute_difference_in_changes_between_members_as_percent_of_their_mean_size": 11.2}}}, {"quantity": "shift from free Si2Cl6's Cl bonded to Si, in eV", "methods_and_checks": ["Plane-wave PAW DFT in VASP 6.6.1, as the difference of total energies with and without a core hole, corrected on a surface for the hole's periodic images. Each functional takes the same structure, which r²SCAN+rVV10 in our DFT code relaxed, mostly from a learned potential's proposal. Each element's binding energies are tied to one measured line, so the functionals' agreement on their size shows little, and it's their changes between members that test them. The runs have a frozen core, and on our test molecules r²SCAN's 2p shifts of Al, Si, P and S were on average 6 to 7% larger than all-electron PySCF's, by up to 0.6 eV, and some metals' were off by as large a share or more. A small shift whose initial- and final-state parts nearly cancel can be off by a larger one. A member with unlike atoms of an element gives the sort that its note names. Unless the quantity names an element, that atom can be of another element from one member to the next, as the one that binds comes first. Outside metals each face has its own zero, its vacuum level, so a change of binding energy between faces includes that of their potentials, and spectra wouldn't show it as it stands. Members can differ in their site and coverage, and their own records have the known errors."], "members": [{"member": "Ru(0001), with a quarter layer of O in hcp hollows (2×2)", "note": "2p3/2 of Cl in Si2Cl6, bonded to Si, and to Ru of the surface; the mean of 2 at -2.99 and 1 at -2.20 in r²SCAN; counted from free Si2Cl6's Cl bonded to Si; its sort is unchecked against measurements", "r²SCAN": -2.73, "RPBE": -2.76, "PBEsol": -2.54}, {"member": "Ir(111), with a quarter layer of O in fcc hollows (2×2)", "note": "2p3/2 of Cl in Si2Cl6, bonded to Si, and to Ir of the surface; counted from free Si2Cl6's Cl bonded to Si; its sort is unchecked against measurements", "r²SCAN": -1.15, "RPBE": -1.28, "PBEsol": -1.16}], "agreement": {"margin": 0.1, "all methods": {"on_each_member's_sign": {"agree": 2, "disagree": 0}, "on_each_pair's_order": {"agree": 1, "disagree": 0}}, "RPBE against r²SCAN": {"on_each_member's_sign": {"agree": 2, "disagree": 0}, "on_each_pair's_order": {"agree": 1, "disagree": 0}, "mean_difference": -0.08, "mean_absolute_difference_as_percent_of_the_mean_size": 4.1, "mean_absolute_difference_in_changes_between_members_as_percent_of_their_mean_size": 6.3}, "PBEsol against r²SCAN": {"on_each_member's_sign": {"agree": 2, "disagree": 0}, "on_each_pair's_order": {"agree": 1, "disagree": 0}, "mean_difference": 0.09, "mean_absolute_difference_as_percent_of_the_mean_size": 5.2, "mean_absolute_difference_in_changes_between_members_as_percent_of_their_mean_size": 12.7}}}, {"quantity": "shift from the substrate's own line, of a surface atom that the species has changed, in eV", "methods_and_checks": ["Plane-wave PAW DFT in VASP 6.6.1, as the difference of total energies with and without a core hole, corrected on a surface for the hole's periodic images. Each functional takes the same structure, which r²SCAN+rVV10 in our DFT code relaxed, mostly from a learned potential's proposal. Each element's binding energies are tied to one measured line, so the functionals' agreement on their size shows little, and it's their changes between members that test them. The runs have a frozen core, and on our test molecules r²SCAN's 2p shifts of Al, Si, P and S were on average 6 to 7% larger than all-electron PySCF's, by up to 0.6 eV, and some metals' were off by as large a share or more. A small shift whose initial- and final-state parts nearly cancel can be off by a larger one. A member with unlike atoms of an element gives the sort that its note names. Unless the quantity names an element, that atom can be of another element from one member to the next, as the one that binds comes first. Outside metals each face has its own zero, its vacuum level, so a change of binding energy between faces includes that of their potentials, and spectra wouldn't show it as it stands. Members can differ in their site and coverage, and their own records have the known errors."], "members": [{"member": "Ru(0001), with a quarter layer of O in hcp hollows (2×2)", "note": "3d5/2 of surface Ru bonded to 9 Ru, and to Cl of the species; its sort is unchecked against measurements", "r²SCAN": -0.31, "RPBE": -0.27, "PBEsol": -0.25}, {"member": "Ir(111), with a quarter layer of O in fcc hollows (2×2)", "note": "4f7/2 of surface Ir bonded to 9 Ir, and to Cl of the species; its sort is unchecked against measurements", "r²SCAN": -0.6, "RPBE": -0.59, "PBEsol": -0.56}], "agreement": {"margin": 0.1, "all methods": {"on_each_member's_sign": {"agree": 2, "disagree": 0}, "on_each_pair's_order": {"agree": 1, "disagree": 0}}, "RPBE against r²SCAN": {"on_each_member's_sign": {"agree": 2, "disagree": 0}, "on_each_pair's_order": {"agree": 1, "disagree": 0}, "mean_difference": 0.025, "mean_absolute_difference_as_percent_of_the_mean_size": 5.5, "mean_absolute_difference_in_changes_between_members_as_percent_of_their_mean_size": 10.3}, "PBEsol against r²SCAN": {"on_each_member's_sign": {"agree": 2, "disagree": 0}, "on_each_pair's_order": {"agree": 1, "disagree": 0}, "mean_difference": 0.05, "mean_absolute_difference_as_percent_of_the_mean_size": 11.0, "mean_absolute_difference_in_changes_between_members_as_percent_of_their_mean_size": 6.9}}}]}